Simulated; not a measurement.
{"formula": "RbClO4", "space_group": "F-43m", "property": "large polarons", "method": {"name": "r²SCAN, by Fröhlich's model and Feynman's solution of it, from the band masses, the Born charges and the vibrations at Γ", "program": "dft", "known_error": "In our tests on six simple semiconductors and halides, the electrons' coupling lay within 20% of the value that follows from measurements in five (listed by Devreese, arXiv:cond-mat/0004497) and was half of it in CuCl (whose measured phonon we took from memory), and holes, edges of d or f bands and compounds of Pb, Bi or Po weren't tested."}, "notes": ["Masses are in electron masses, at the polar phonons' energy from each band edge, and α is the Fröhlich coupling. The model leaves out short-range forces, which can trap a carrier whatever its α.", "The remaining notes are on the crystal's structure and ground state.", "A real form can lie above another if it is made at high pressure or temperature. DFT can also misrank two forms, as r²SCAN puts rutile above anatase, and hcp Co above bcc.", "The gap in r²SCAN is typically 20 to 30% too narrow, by our tests."], "caution": "Some of these results are doubtful; see the notes after them.", "structure": {"cell": {"a": 7.614}, "sites": [["Rb", "4a", 0, 0, 0], ["Cl", "4b", 0.5, 0.5, 0.5], ["O", "16e", 0.39, 0.39, 0.39]], "relaxed_in": "r²SCAN", "starting_structure": "a calculated one from the Materials Project"}, "values": {"electron_frohlich_coupling": null, "electron_polaron_binding_meV": null, "electron_polaron_mass_m_e": null, "hole_frohlich_coupling": null, "hole_polaron_binding_meV": null, "hole_polaron_mass_m_e": null, "mean_longitudinal_polar_phonon_meV": null}, "ground_state": {"method": "r²SCAN", "program": "dft", "energy_above_hull_meV_per_atom": 53, "magnetic_order": "none"}, "notes_on_the_results": {"notes": ["A vibration at Γ is imaginary, at 44i cm⁻¹, so the crystal would distort. That vibration's kinetic energy is 100% O.", "ε∞ is 2.07. What follows is for the undistorted crystal, and leaves out any vibration that stays imaginary with the long wave's own field. By the others, 1/ε∞ − 1/ε₀, as a mean over directions, is 0.296. The longitudinal polar modes that screen most lie between 14 and 144 meV. One mean stands for them only roughly. Of all this, only ε∞ counts as a value.", "Electrons, at Γ: the conductivity mass is 0.59, and α uses ⟨√m⟩² = 0.59. Summed over the polar modes, α is 6.27, and with a mean phonon of 22 meV the length √(ħ/2mω) is 17.1 Å. The polaron is bound by 155 meV, and its mass is 4.8. The polaron's binding and mass are unsure, since so strongly coupled a carrier may well trap itself and hop, which a large polaron's model doesn't describe. None of these numbers for the electrons counts as a value, since the crystal would distort.", "Holes, at L: the conductivity mass is 3.6, and α uses ⟨√m⟩² = 4.5. Summed over the polar modes, α is 17.27, and with a mean phonon of 22 meV the length √(ħ/2mω) is 6.2 Å. The polaron is bound by 758 meV, and its mass is 21000. With the band's anisotropy, the coupling is taken to add to the polaron's mass as α = 23.73 would in a round band. By direction and band, the masses run from about 2.3 to 32 or more, so one mass stands for them only roughly. The polaron's binding and mass are unsure, since so strongly coupled a carrier may well trap itself and hop, which a large polaron's model doesn't describe. None of these numbers for the holes counts as a value, since the crystal would distort.", "The remaining notes are on the crystal's structure and ground state.", "Another structure of this formula, a measured one (COD 5910290) in space group Pnma, lies 35 meV per atom below the crystal."]}, "run_times": {"this_property": ["r²SCAN DFPT Γ-point phonons, permittivity and Born charges with their ground state (6 atoms, 5×5×5 k-mesh, further k-points of its own for the field's response): 15 s on 4 vCPUs (Intel Xeon).", "r²SCAN single point with band energies, 2 runs (6 atoms, 5×5×5 k-mesh): 4 s (bands at 35 k-points) and 5 s (bands at 49 k-points) on 4 vCPUs (Intel Xeon).", "Together these used 96 vCPU-seconds."]}}